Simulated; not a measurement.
{"formula": "HfZr2Fe3", "space_group": "P4/mmm", "property": "orbital make-up of the electronic states", "method": {"name": "r²SCAN, with Löwdin's projections of the states", "program": "our DFT code", "known_error": "In our tests on 61 crystals, our DFT code and VASP agreed within 0.05 eV on a centre and 1 point on a share nine times in ten, but another choice of orbitals often changes a share by 10 to 60% of itself, and typically moves a centre by 0.1 eV, or by 0.3 for an early metal's d and 0.7 for a metal's p."}, "notes": ["Our DFT code projects the states on free atoms' orbitals, made orthogonal by Löwdin's method, and our own script averages over energy, so counts and shares are approximate.", "A shell's centre is the mean energy of the middle 80% of its filled states, over all its element's atoms, and its marks are the means around their 10% and 90% points. Its count includes its share of the bonds, so a formally empty shell has one too.", "Energies are from the Fermi level, and states are counted down to −12 eV, or −17 for Hf 5d and Zr 4d. A shell may have gaps between its marks, so its centre is a mean and needn't be a level. Weight in a distant band can pull a mark far out, and the centre too.", "Densities of states are of both spins, and are converged to about 5%, except beside narrow peaks and in dips. Those at the Fermi level are averaged over about 0.1 eV, so beside a steep edge they take in its tail.", "The rest of the states lies in shells that aren't named, such as most elements' outer s, or in no orbital, as between the atoms. Most metals' empty p shells aren't projected on, so their neighbours' counts and shares take in part of that weight.", "These states are calculated without spin–orbit coupling, which would split Hf 5d.", "The remaining notes are on the crystal's structure and ground state.", "r²SCAN puts the magnetic metals Cr, Fe and Co too low in energy beside many of their compounds, so one that has been made can seem unstable, most of all where that element is among its competing phases.", "r²SCAN can give a metal moments that are too large, or that the real one lacks, and can choose the wrong order."], "structure": {"cell": {"a": 3.182, "c": 9.413}, "sites": [["Hf", "1a", 0, 0, 0], ["Zr", "2g", 0, 0, 0.3321], ["Fe", "1d", 0.5, 0.5, 0.5], ["Fe", "2h", 0.5, 0.5, 0.1645]], "relaxed_in": "r²SCAN", "starting_structure": "a calculated one from the Alexandria database"}, "values": {"filled_shells": {"Hf 5d": {"electrons_per_atom": 3.1, "centre_eV": -2.21, "lower_mark_eV": -3.9, "upper_mark_eV": -0.8}, "Zr 4d": {"electrons_per_atom": 3.2, "centre_eV": -2.13, "lower_mark_eV": -3.7, "upper_mark_eV": -0.8}, "Fe 3d": {"electrons_per_atom": 6.9, "centre_eV": -1.52, "lower_mark_eV": -2.9, "upper_mark_eV": -0.5}}, "states_at_the_fermi_level_per_eV_per_atom": 0.38, "mean_states_per_eV_per_atom_in_ranges_from_the_fermi_level": {"−1.5 to 0 eV": 1.7, "−0.3 to 0 eV": 0.6, "0 to 0.3 eV": 0.37, "0 to 1.5 eV": 0.68}, "shares_at_the_fermi_level_percent": {"Fe 3d": 45, "Zr 4d": 24, "Hf 5d": 11, "the rest": 20}, "states_at_the_fermi_level_per_eV_per_atom_of_its_element": {"Hf 5d": 0.24, "Zr 4d": 0.27, "Fe 3d": 0.34}}, "ground_state": {"method": "r²SCAN", "program": "our DFT code", "energy_above_hull_meV_per_atom": 118, "magnetic_order": "antiferromagnetic"}, "notes_on_the_results": {"notes": ["Within 1.5 eV of the Fermi level the density of states, per eV and atom and averaged over about 0.1 eV, is highest (2.73) at −1.20 eV. It stays above half of that from −2.03 to −0.43 eV, which reaches beyond those 1.5 eV. Within 1.5 eV of the Fermi level it is lowest (0.36) at +0.10 eV."]}, "run_times": {"this_property": ["Our DFT code, r²SCAN single point with density of states (12 atoms, 512 k-points, 1,764-point k-mesh for the density of states, spin-polarised): 2.6 min on 16 vCPUs (Intel Xeon)."]}}